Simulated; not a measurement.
{"formula": "Sr2CaAu4Sn3", "space_group": "P-4m2", "property": "relaxed structure and formation energy", "method": {"name": "r²SCAN", "program": "dft", "known_error": "On alloys and other crystals with few anions or none in our tests, it missed measured formation enthalpies by 0.05 eV per atom and volumes by 1.5% on average. Its competing phases and elements may have used any of our builds. Put on one zero, their energies agreed within 0.13 meV per atom in nine of ten, but about one magnetic run in fifty ended in another state."}, "notes": ["A learned potential took the relaxation's first steps, and DFT finished it. No distortion of lower symmetry was looked for, except any that an order of spins or orbitals brings, so the crystal may be unstable against one.", "The values with spin–orbit coupling rest on a further run, with no atom moved. All the others leave it out.", "The hull is built from a list of measured and predicted phases of these elements, in the same method. Most of those were relaxed by a learned potential and then loosely by DFT, which in a few left the potential's cell as it was.", "In our tests the cohesive energies of 22 transition metals missed by 0.4 eV per atom on average, and a compound carries its elements' errors in proportion.", "The states at the Fermi level are averaged over about 0.1 eV.", "A label such as Au1 counts that element's sites, in the structure's order.", "The formation energy is relative to fcc Sr (ferromagnetic in r²SCAN, unlike the real metal; the moments lower that metal by about 8 meV per Sr atom), fcc Ca, fcc Au and grey Sn.", "Our list of phases has no other structure of this formula, so none was compared.", "r²SCAN puts grey tin, the reference for Sn, about 0.1 eV per atom too far below white tin, the metal (against the real difference in Mehl et al., arXiv:2010.07168). So a metal's formation energy can be about 0.1 eV too high for each Sn atom, as our fit to measured intermetallics also finds, with a wide scatter. That changes its energy above the hull only where elemental Sn is a competing phase."], "values": {"formation_energy_eV_per_atom": -0.673, "energy_above_hull_meV_per_atom": 78, "cohesive_energy_eV_per_atom": 3.59, "band_gap_eV": 0.0, "states_at_fermi_level_per_eV_per_atom": 0.45, "unenhanced_sommerfeld_coefficient_mJ_per_K2_per_mol_of_atoms": 1.05, "density_g_per_cm3": 8.68, "volume_Å3_per_atom": 26.02, "magnetic_order": "none", "formation_energy_with_spin_orbit_eV_per_atom": -0.682, "band_gap_with_spin_orbit_eV": 0.0, "states_at_fermi_level_with_spin_orbit_per_eV_per_atom": 0.44, "dimensions_of_bonding": 3, "is_polar": false, "nearest_neighbours_Å": {"Au–Sn": 2.67, "Ca–Au": 2.9, "Sr–Au": 3.5}, "neighbours": {"Sr": "8 Au (4 at 3.50 and 4 at 3.69 Å), 7 Sn (4 at 3.54, 2 at 3.98 and 1 at 4.02 Å) and 2 Ca at 3.98 Å", "Ca": "4 Au at 2.90 Å, 4 Sn at 3.36 Å and 4 Sr at 3.98 Å [distorted cuboctahedron]", "Au1 and Au2": "4 Sn at 2.78 Å, 4 Au at 3.36 Å and 4 Sr at 3.50 Å", "Au3": "3 Sn (1 at 2.67 and 2 at 2.90 Å), 2 Ca at 2.90 Å and 4 Sr at 3.69 Å", "Sn1": "4 Au at 2.90 Å, 4 Ca at 3.36 Å and 4 Sr at 3.98 Å [distorted cuboctahedron]", "Sn2": "5 Au (1 at 2.67 and 4 at 2.78 Å) and 4 Sr at 3.54 Å [1 more Sr at 4.02 Å]"}, "lowest_mixture_of_other_formulas": [{"formula": "CaAuSn", "space_group": "Pnma", "share_of_atoms": 0.3, "formation_energy_eV_per_atom": -0.802, "structure_is_from": "the Materials Project"}, {"formula": "SrAuSn", "space_group": "Pnma", "share_of_atoms": 0.3, "formation_energy_eV_per_atom": -0.815, "structure_is_from": "the Materials Project"}, {"formula": "SrAu2Sn2", "space_group": "P4/nmm", "share_of_atoms": 0.25, "formation_energy_eV_per_atom": -0.585, "structure_is_from": "the Materials Project"}, {"formula": "SrAu2", "space_group": "Imma", "share_of_atoms": 0.15, "formation_energy_eV_per_atom": -0.793, "structure_is_from": "the Materials Project"}], "energy_above_that_mixture_meV_per_atom": 78}, "structure": {"cell": {"a": 4.748, "c": 11.542}, "sites": [["Sr", "2g", 0, 0.5, 0.2768], ["Ca", "1a", 0, 0, 0], ["Au", "1c", 0.5, 0.5, 0.5], ["Au", "1d", 0, 0, 0.5], ["Au", "2g", 0, 0.5, 0.8563], ["Sn", "1b", 0.5, 0.5, 0], ["Sn", "2g", 0, 0.5, 0.6252]], "relaxed_in": "r²SCAN", "before_relaxation": {"source": "a calculated one from the Alexandria database", "space_group": "P-4m2", "cell": {"a": 4.758, "c": 11.799}, "sites": [["Sr", "2g", 0, 0.5, 0.2767], ["Ca", "1a", 0, 0, 0], ["Au", "1c", 0.5, 0.5, 0.5], ["Au", "1d", 0, 0, 0.5], ["Au", "2g", 0, 0.5, 0.8549], ["Sn", "1b", 0.5, 0.5, 0], ["Sn", "2g", 0, 0.5, 0.6261]]}}, "notes_on_the_results": {"notes": ["No lower state came from starting with parallel spins."]}, "run_times": {"relaxation_and_ground_state": ["The learned potential PET-MAD, first guess at the structure, which DFT may not use (10 atoms): 14 s on 4 vCPUs (AMD EPYC).", "r²SCAN single point, 5 runs (10 atoms): from 18 s (32 k-points, spin-polarised) to 50 s (384 k-points) on 4 vCPUs (Intel Xeon), summing to 2.7 min.", "r²SCAN relaxation (10 atoms, 144 k-points, 6 steps): 18 s on 16 vCPUs (Intel Xeon).", "r²SCAN single point with band energies (10 atoms, 196 k-points, bands at 101 k-points): 20 s on 16 vCPUs (Intel Xeon).", "r²SCAN single point with density of states (10 atoms, 72 k-points, 576-point k-mesh for the density of states): 51 s on 4 vCPUs (Intel Xeon).", "r²SCAN+SOC single point with density of states (10 atoms, 72 k-points, 576-point k-mesh for the density of states): 50 s on 16 vCPUs (Intel Xeon).", "Together these used 39 vCPU-minutes."]}}